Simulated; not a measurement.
{"formula": "Ba2ScInS5", "space_group": "Cmc2_1", "property": "Seebeck coefficient against doping and temperature", "of": {"carriers": "electrons"}, "method": {"name": "Boltzmann equation at a constant relaxation time, on r²SCAN's bands with spin–orbit coupling and without rVV10", "program": "The DFT code and BoltzTraP2 26.3.1", "known_error": "In our only tests with gaps over 1 eV in r²SCAN, on three oxides and TiCoSb, whose gaps reach 2.2 eV, it fell short of all 14 measured coefficients, typically by a third. Our checks add no k-points between the lines that a note describes, so a value can occasionally be off by several times what they show, above all where many bands cross near an edge, as in a supercell."}, "notes": ["Each mass is that of one parabolic band with as many electrons and the same conductivity or Seebeck coefficient.", "The values without an axis are for grains of all orientations side by side.", "While one sign of carrier conducts, the coefficient depends on how the relaxation time changes with energy, and not on its length. The second set of values has scattering in proportion to the density of states, which in doped crystals missed measurements by more, nearly always falling short, and sometimes had the wrong sign.", "The highest power factor is sought among the dopings of 10¹⁷ to 10²¹ per cm³ that give the coefficient the carriers' own sign, and leave the Fermi level within 0.5 eV of the gap.", "Doping only moves the Fermi level in the static crystal's bands, which is crude at 10²¹ per cm³. Phonon drag and polarons are left out, and whether the crystal can be so doped or so heated isn't calculated.", "The remaining notes are on the crystal's structure and ground state.", "The gap in r²SCAN+rVV10 is typically 20 to 30% too narrow, by our tests."], "values": {"net_doping_per_cm3": [1e+18, 1e+19, 1e+20, 1e+21], "seebeck_coefficient_microvolt_per_K": {"300 K": [-458, -265, -105, -23], "600 K": [-558, -361, -179, -45], "900 K": [-614, -416, -225, -67]}, "seebeck_coefficient_with_scattering_by_density_of_states_microvolt_per_K": {"300 K": [-403, -211, -61, -4], "600 K": [-496, -300, -124, -11], "900 K": [-552, -355, -169, -21]}, "seebeck_coefficient_by_axis_microvolt_per_K": {"a": {"300 K": [-460, -267, -108, -28], "600 K": [-561, -364, -182, -54], "900 K": [-618, -421, -230, -76]}, "b": {"300 K": [-441, -247, -80, -11], "600 K": [-525, -328, -144, -16], "900 K": [-575, -378, -188, -27]}, "c": {"300 K": [-459, -266, -106, -15], "600 K": [-560, -363, -181, -30], "900 K": [-613, -415, -223, -52]}}, "conductivity_over_relaxation_time_1e18_per_ohm_m_s": {"300 K": [0.044, 0.44, 4.1, 31], "600 K": [0.041, 0.4, 3.9, 29], "900 K": [0.037, 0.37, 3.6, 27]}, "conductivity_over_relaxation_time_by_axis_1e18_per_ohm_m_s": {"a": {"300 K": [0.077, 0.77, 7.3, 58], "600 K": [0.073, 0.72, 7.0, 57], "900 K": [0.068, 0.68, 6.6, 53]}, "b": {"300 K": [0.014, 0.13, 1.0, 4.3], "600 K": [0.01, 0.1, 0.84, 3.8], "900 K": [0.0079, 0.078, 0.69, 3.4]}, "c": {"300 K": [0.042, 0.41, 3.9, 30], "600 K": [0.039, 0.39, 3.7, 27], "900 K": [0.036, 0.36, 3.5, 24]}}, "fermi_level_above_the_conduction_band_bottom_eV": {"300 K": [-0.07, -0.01, 0.09, 0.37], "600 K": [-0.2, -0.08, 0.06, 0.36], "900 K": [-0.36, -0.18, 0.02, 0.35]}, "conductivity_mass_in_electron_masses": {"300 K": [0.64, 0.64, 0.69, 0.91], "600 K": [0.69, 0.7, 0.73, 0.96], "900 K": [0.76, 0.76, 0.79, 1.0]}, "seebeck_mass_in_electron_masses": {"300 K": [0.76, 0.77, 0.82, 0.76], "600 K": [0.82, 0.83, 0.86, 0.75], "900 K": [0.85, 0.85, 0.86, 0.76]}, "highest_power_factor_over_relaxation_time_1e10_W_per_m_K2_s": {"300 K": 4.6, "600 K": 13, "900 K": 21}, "doping_at_that_power_factor_per_cm3": {"300 K": 7e+19, "600 K": 2e+20, "900 K": 3e+20}, "seebeck_coefficient_at_that_power_factor_microvolt_per_K": {"300 K": -122, "600 K": -133, "900 K": -154}, "gap_of_these_bands_eV": 2.18}, "structure": {"cell": {"a": 4.031, "b": 17.85, "c": 12.78}, "sites": [["Ba", "4a", 0, 0.1171, 0], ["Ba", "4a", 0, 0.1361, 0.3744], ["Sc", "4a", 0, 0.2141, 0.6648], ["In", "4a", 0, 0.4469, 0.2399], ["S", "4a", 0, 0.0554, 0.6285], ["S", "4a", 0, 0.2893, 0.0367], ["S", "4a", 0, 0.3112, 0.3048], ["S", "4a", 0, 0.3511, 0.6832], ["S", "4a", 0, 0.4955, 0.9094]], "relaxed_in": "r²SCAN+rVV10", "starting_structure": "a calculated one from the Alexandria database"}, "ground_state": {"method": "r²SCAN+rVV10", "program": "dft", "energy_above_hull_meV_per_atom": 14, "magnetic_order": "none"}, "notes_on_the_results": {"notes": ["The bands have a gap of 2.18 eV, against a gap of 2.21 eV without spin–orbit coupling.", "The sums count the calculated bands' states within 1.2 eV of the band edges, with BoltzTraP2's limit on the Fermi function's argument (fd._FD_XMAX) set to 60. For the second set, our script finds the mean squared velocity at each energy in bins of 0.005 meV, on up to eight randomly shifted k-meshes.", "BoltzTraP2 interpolated the bands from 189 k-points that symmetry leaves distinct, and misses further points near the edges by about 1 meV. The crystal's lattice planes lie up to 12.8 Å apart, so each k-point near a band edge was put on a line of 12 across the zone, at right angles to those planes. As a check, the sums were repeated with lines of half as many, and with a Fourier series that is smoother from one line to the next, each time with other random shifts. That changes the given tables of Seebeck coefficients and conductivities by 5% or less, with a coefficient's size taken as at least 86 μV/K and at most 500."]}, "run_times": {"this_property": ["r²SCAN single point (18 atoms, 24 k-points): 19 s on 4 vCPUs (AMD EPYC).", "r²SCAN single point (18 atoms, 120 k-points): 15 s on 16 vCPUs (AMD EPYC).", "r²SCAN single point with band energies (18 atoms, 24 k-points, bands at 48 k-points): 19 s on 16 vCPUs (AMD EPYC).", "r²SCAN single point with band energies (18 atoms, 24 k-points, bands at 16 k-points): 12 s on 4 vCPUs (AMD EPYC).", "r²SCAN+SOC single point with band energies, 3 runs (18 atoms, 24 k-points): from 37 s (bands at 27 k-points) to 84 s (bands at 62 k-points) on 16 vCPUs, summing to 2.7 min.", "r²SCAN+SOC single point with band energies (18 atoms, 24 k-points, bands at 110 k-points): 94 s on 16 vCPUs (Intel Xeon).", "BoltzTraP2, band interpolation and Boltzmann transport, 3 runs (18 atoms, 38 bands): from 23 s to 34 s (both of those: 189 irreducible k-points) on 4 vCPUs (AMD EPYC), summing to 82 s.", "Together these used 85 vCPU-minutes."]}}